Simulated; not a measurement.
{"series": "Ions by the loss of Cl from MoClₙ(OH), in the gas", "what_changes": "the number of Cl ligands, n", "about": "These values are gathered from the members' own records, and the series may have further members that aren't given here. A pair of members is compared in the methods that have both. The methods disagree on it if two put it in opposite orders, each by more than any stated margin, and it's otherwise too close to tell if one is within that margin. Signs are counted likewise. A percentage is null where the mean size is within the margin. Agreement between methods doesn't show that they're right.", "quantities": [{"quantity": "the threshold at 0 K of dissociative attachment, with the electron on what is lost, in eV", "methods_and_checks": ["A threshold is the least energy that an electron has to bring for the parts at rest, with no barrier or resonance calculated, and a negative one means that the step gives out energy. Single points in PySCF, in a triple-zeta basis with diffuse functions (quadruple zeta for CCSD(T)), on ωB97X-D3(BJ) structures, with a shared spin–orbit shift and, unless the value is vertical, zero-point energy. A member may never have been made. Each ion has the lowest form that any start reached. Other isomers weren't searched for, and may lie lower. Thresholds of attachment aren't checked against measurements."], "members": [{"member": "e⁻ + MoCl(OH) → Mo(OH) + Cl⁻", "ωB97M-V": 0.68, "PBE0-D3(BJ)": 0.68, "r²SCAN-D4": 0.66, "B2GP-PLYP-D3(BJ)": 0.77, "CCSD(T)": 0.71}, {"member": "e⁻ + MoCl2(OH) → MoCl(OH) + Cl⁻", "ωB97M-V": 0.57, "PBE0-D3(BJ)": 0.63, "r²SCAN-D4": 0.66, "B2GP-PLYP-D3(BJ)": 0.68, "CCSD(T)": 0.6}, {"member": "e⁻ + MoCl4(OH) → MoCl3(OH) + Cl⁻", "ωB97M-V": -1.51, "PBE0-D3(BJ)": -1.29, "r²SCAN-D4": -1.08, "B2GP-PLYP-D3(BJ)": -1.16, "CCSD(T)": -1.3}, {"member": "e⁻ + MoCl5(OH) → MoCl4(OH) + Cl⁻", "note": "ωB97M-V is 0.40 eV from CCSD(T) for this value, so the main value is unsure. CCSD(T) is unsure, since its triples move it by 0.67 eV for this value.", "ωB97M-V": -2.6, "PBE0-D3(BJ)": -2.24, "r²SCAN-D4": -1.93, "B2GP-PLYP-D3(BJ)": -1.93, "CCSD(T)": -2.21}], "agreement": {"margin": 0.05, "all methods": {"on_each_member's_sign": {"agree": 4, "disagree": 0}, "on_each_pair's_order": {"agree": 5, "disagree": 0, "too_close_to_tell": 1}}, "PBE0-D3(BJ) against ωB97M-V": {"on_each_member's_sign": {"agree": 4, "disagree": 0}, "on_each_pair's_order": {"agree": 5, "disagree": 0, "too_close_to_tell": 1}, "mean_difference": 0.16, "mean_absolute_difference_as_percent_of_the_mean_size": 11.9, "mean_absolute_difference_in_changes_between_members_as_percent_of_their_mean_size": 10.4}, "r²SCAN-D4 against ωB97M-V": {"on_each_member's_sign": {"agree": 4, "disagree": 0}, "on_each_pair's_order": {"agree": 5, "disagree": 0, "too_close_to_tell": 1}, "mean_difference": 0.293, "mean_absolute_difference_as_percent_of_the_mean_size": 22.6, "mean_absolute_difference_in_changes_between_members_as_percent_of_their_mean_size": 20.2}, "B2GP-PLYP-D3(BJ) against ωB97M-V": {"on_each_member's_sign": {"agree": 4, "disagree": 0}, "on_each_pair's_order": {"agree": 6, "disagree": 0}, "mean_difference": 0.305, "mean_absolute_difference_as_percent_of_the_mean_size": 22.8, "mean_absolute_difference_in_changes_between_members_as_percent_of_their_mean_size": 16.6}, "CCSD(T) against ωB97M-V": {"on_each_member's_sign": {"agree": 4, "disagree": 0}, "on_each_pair's_order": {"agree": 6, "disagree": 0}, "mean_difference": 0.165, "mean_absolute_difference_as_percent_of_the_mean_size": 12.3, "mean_absolute_difference_in_changes_between_members_as_percent_of_their_mean_size": 10.6}}}, {"quantity": "the threshold at 0 K of dissociative ionisation, in eV", "methods_and_checks": ["A threshold is the least energy that an electron has to bring for the parts at rest, with no barrier or resonance calculated, and a negative one means that the step gives out energy. Single points in PySCF, in a triple-zeta basis with diffuse functions (quadruple zeta for CCSD(T)), on ωB97X-D3(BJ) structures, with a shared spin–orbit shift and, unless the value is vertical, zero-point energy. A member may never have been made. Each ion has the lowest form that any start reached. Other isomers weren't searched for, and may lie lower. The check that follows covers only the members that are marked as within it. On 16 measured thresholds of dissociative ionisation (of halomethanes, three hydrides and three carbonyls), ωB97M-V is off by a mean of 0.25 eV (2.1%), which passes the limit of 3% that was set beforehand, as do its trends."], "members": [{"member": "e⁻ + MoCl(OH) → Mo(OH)⁺ + Cl + 2 e⁻", "ωB97M-V": 11.66, "PBE0-D3(BJ)": 11.78, "r²SCAN-D4": 11.99, "B2GP-PLYP-D3(BJ)": 11.74, "CCSD(T)": 11.81}, {"member": "e⁻ + MoCl2(OH) → MoCl(OH)⁺ + Cl + 2 e⁻", "ωB97M-V": 12.06, "PBE0-D3(BJ)": 12.04, "r²SCAN-D4": 12.03, "B2GP-PLYP-D3(BJ)": 11.98, "CCSD(T)": 11.98}, {"member": "e⁻ + MoCl5(OH) → MoCl4(OH)⁺ + Cl + 2 e⁻", "ωB97M-V": 10.21, "PBE0-D3(BJ)": 10.27, "r²SCAN-D4": 10.38, "B2GP-PLYP-D3(BJ)": 10.26, "CCSD(T)": 10.25}], "agreement": {"margin": 0.05, "all methods": {"on_each_member's_sign": {"agree": 3, "disagree": 0}, "on_each_pair's_order": {"agree": 2, "disagree": 0, "too_close_to_tell": 1}}, "PBE0-D3(BJ) against ωB97M-V": {"on_each_member's_sign": {"agree": 3, "disagree": 0}, "on_each_pair's_order": {"agree": 3, "disagree": 0}, "mean_difference": 0.0533, "mean_absolute_difference_as_percent_of_the_mean_size": 0.6, "mean_absolute_difference_in_changes_between_members_as_percent_of_their_mean_size": 7.6}, "r²SCAN-D4 against ωB97M-V": {"on_each_member's_sign": {"agree": 3, "disagree": 0}, "on_each_pair's_order": {"agree": 2, "disagree": 0, "too_close_to_tell": 1}, "mean_difference": 0.157, "mean_absolute_difference_as_percent_of_the_mean_size": 1.6, "mean_absolute_difference_in_changes_between_members_as_percent_of_their_mean_size": 19.5}, "B2GP-PLYP-D3(BJ) against ωB97M-V": {"on_each_member's_sign": {"agree": 3, "disagree": 0}, "on_each_pair's_order": {"agree": 3, "disagree": 0}, "mean_difference": 0.0167, "mean_absolute_difference_as_percent_of_the_mean_size": 0.6, "mean_absolute_difference_in_changes_between_members_as_percent_of_their_mean_size": 8.6}, "CCSD(T) against ωB97M-V": {"on_each_member's_sign": {"agree": 3, "disagree": 0}, "on_each_pair's_order": {"agree": 3, "disagree": 0}, "mean_difference": 0.0367, "mean_absolute_difference_as_percent_of_the_mean_size": 0.8, "mean_absolute_difference_in_changes_between_members_as_percent_of_their_mean_size": 12.4}}}, {"quantity": "the threshold at 0 K of dissociative attachment, with the electron on what remains, in eV", "methods_and_checks": ["A threshold is the least energy that an electron has to bring for the parts at rest, with no barrier or resonance calculated, and a negative one means that the step gives out energy. Single points in PySCF, in a triple-zeta basis with diffuse functions (quadruple zeta for CCSD(T)), on ωB97X-D3(BJ) structures, with a shared spin–orbit shift and, unless the value is vertical, zero-point energy. A member may never have been made. Each ion has the lowest form that any start reached. Other isomers weren't searched for, and may lie lower. Thresholds of attachment aren't checked against measurements."], "members": [{"member": "e⁻ + MoCl(OH) → Mo(OH)⁻ + Cl", "ωB97M-V": 3.53, "PBE0-D3(BJ)": 3.7, "r²SCAN-D4": 3.75, "B2GP-PLYP-D3(BJ)": 3.64, "CCSD(T)": 3.43}, {"member": "e⁻ + MoCl2(OH) → MoCl(OH)⁻ + Cl", "ωB97M-V": 2.72, "PBE0-D3(BJ)": 2.67, "r²SCAN-D4": 2.78, "B2GP-PLYP-D3(BJ)": 2.72, "CCSD(T)": 2.57}, {"member": "e⁻ + MoCl5(OH) → MoCl4(OH)⁻ + Cl", "note": "ωB97M-V is 0.46 eV from CCSD(T) for this value, so the main value is unsure. CCSD(T) is unsure, since its triples move it by 1.18 eV for this value.", "ωB97M-V": -3.18, "PBE0-D3(BJ)": -2.61, "r²SCAN-D4": -2.05, "B2GP-PLYP-D3(BJ)": -2.26, "CCSD(T)": -2.72}], "agreement": {"margin": 0.05, "all methods": {"on_each_member's_sign": {"agree": 3, "disagree": 0}, "on_each_pair's_order": {"agree": 3, "disagree": 0}}, "PBE0-D3(BJ) against ωB97M-V": {"on_each_member's_sign": {"agree": 3, "disagree": 0}, "on_each_pair's_order": {"agree": 3, "disagree": 0}, "mean_difference": 0.23, "mean_absolute_difference_as_percent_of_the_mean_size": 8.4, "mean_absolute_difference_in_changes_between_members_as_percent_of_their_mean_size": 9.2}, "r²SCAN-D4 against ωB97M-V": {"on_each_member's_sign": {"agree": 3, "disagree": 0}, "on_each_pair's_order": {"agree": 3, "disagree": 0}, "mean_difference": 0.47, "mean_absolute_difference_as_percent_of_the_mean_size": 15.0, "mean_absolute_difference_in_changes_between_members_as_percent_of_their_mean_size": 15.9}, "B2GP-PLYP-D3(BJ) against ωB97M-V": {"on_each_member's_sign": {"agree": 3, "disagree": 0}, "on_each_pair's_order": {"agree": 3, "disagree": 0}, "mean_difference": 0.343, "mean_absolute_difference_as_percent_of_the_mean_size": 10.9, "mean_absolute_difference_in_changes_between_members_as_percent_of_their_mean_size": 13.7}, "CCSD(T) against ωB97M-V": {"on_each_member's_sign": {"agree": 3, "disagree": 0}, "on_each_pair's_order": {"agree": 3, "disagree": 0}, "mean_difference": 0.07, "mean_absolute_difference_as_percent_of_the_mean_size": 7.5, "mean_absolute_difference_in_changes_between_members_as_percent_of_their_mean_size": 9.1}}}]}